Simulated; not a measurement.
{"material": "Ir(001) on NiGe(011) (MnP structure)", "family": "metal films on ceramics with which they would react", "design": {"metal": "Ir(001)", "substrate": "NiGe(011)"}, "interface": "Ir(001) on NiGe(011) (MnP structure)", "metal_structure": "fcc", "model": "A clean film on a clean face, at 0 K. It is strained to a common cell with at least six of its atoms to a layer, and never to a smaller one or a multiple of that, even where the two lattices match, so it usually meets the face at many different sites. The work of adhesion is the work to part them, or twice the metal's surface energy if that is less. The contact angle follows from it by the Young–Dupré equation.", "method": "r²SCAN+rVV10 with PAW at 450 eV, in the DFT code. The learned potential PET-MAD searched for the face's reconstruction and the film's placing, and DFT relaxed the lowest that it found, with the ceramic's lower half held and the film's outer layers rigid. There is no dipole correction. Each material's crystal and surface energy, and an insulator's band edges, were calculated once beforehand, and aren't among this design's timed runs.", "check_against_measurements": {"summary": "This method failed its check. On 45 pairs that would react, changes in the work of adhesion were 1.3 J/m² from those of liquid drops, mostly read at second hand, where 0.45 was allowed and predicting none gives 0.94. Under half of the large changes had the right sign. The drops' works were divided by 0.78, for temperature. A real drop lies on the products of its reaction, while this film lies on the unreacted crystal. The angle was not scored, and the height and any barrier are unchecked.", "properties": {}}, "work_of_adhesion_J_per_m2": 3.84, "work_to_part_J_per_m2": 3.84, "work_to_part_before_sides_relax_J_per_m2": 4.15, "work_to_part_by_PET_MAD_J_per_m2": 2.94, "given_back_as_sides_relax_J_per_m2": {"film": 0.1, "ceramic": 0.2}, "contact_angle_degrees": 85, "metal_surface_energy_J_per_m2": 3.55, "ceramic_surface_energy_mean_of_both_faces_J_per_m2": 1.6, "first_layer_above_highest_ceramic_atom_angstrom": 1.72, "first_layer_to_nearest_ceramic_atom": {"Ir–Ge": {"least_angstrom": 2.34, "mean_angstrom": 2.49, "film_atoms": 10, "film_atoms_near_the_least": 10, "near_means_within_angstrom": 0.35}, "Ir–Ni": {"least_angstrom": 2.67, "mean_angstrom": 2.83, "film_atoms": 10, "film_atoms_near_the_least": 9, "near_means_within_angstrom": 0.35}}, "in_the_top_angstrom_of_a_cell_of_the_bare_face": "2 Ge and 2 Ni", "area_angstrom2": 71.3, "film_principal_strains": [-0.0079, -0.0225], "angle_as_laid_between_film_shortest_in_plane_bond_and_face_shortest_repeat_degrees": 0.0, "k_mesh": [5, 2, 1], "crystals": ["NiGe is indexed in Pnma, with a = 5.301 Å, b = 3.433 Å, c = 5.782 Å, as DFT relaxed it. It started from the Crystallography Open Database's entry 9008935, which PET-MAD relaxed first."], "structure_relaxed_by_PET_MAD": {"cell_angstrom": [[5.301, 0.0, 0.0], [0.0, 13.449, 0.0], [0.0, 0.0, 26.336]], "elements": ["Ge", "Ge", "Ge", "Ge", "Ni", "Ni", "Ni", "Ni", "Ni", "Ni", "Ni", "Ni", "Ge", "Ge", "Ge", "Ge", "Ge", "Ge", "Ge", "Ge", "Ni", "Ni", "Ni", "Ni", "Ni", "Ni", "Ni", "Ni", "Ge", "Ge", "Ge", "Ge", "Ge", "Ge", "Ge", "Ge", "Ni", "Ni", "Ni", "Ni", "Ni", "Ni", "Ni", "Ni", "Ge", "Ge", "Ge", "Ge", "Ir", "Ir", "Ir", "Ir", "Ir", "Ir", "Ir", "Ir", "Ir", "Ir", "Ir", "Ir", "Ir", "Ir", "Ir", "Ir", "Ir", "Ir", "Ir", "Ir", "Ir", "Ir", "Ir", "Ir", "Ir", "Ir", "Ir", "Ir", "Ir", "Ir", "Ir", "Ir", "Ir", "Ir", "Ir", "Ir", "Ir", "Ir", "Ir", "Ir"], "positions_angstrom": [[4.358, 6.198, 5.501], [4.358, 12.922, 5.501], [3.594, 2.836, 5.5], [3.594, 9.56, 5.5], [5.272, 1.479, 6.398], [5.272, 8.204, 6.398], [2.68, 4.841, 6.398], [2.68, 11.566, 6.398], [5.226, 4.187, 6.594], [5.226, 10.911, 6.594], [2.724, 0.824, 6.593], [2.724, 7.549, 6.593], [1.0, 6.178, 7.316], [1.0, 12.902, 7.316], [1.65, 2.815, 7.316], [1.65, 9.54, 7.316], [4.265, 1.02, 8.42], [4.265, 7.744, 8.42], [3.685, 4.382, 8.421], [3.685, 11.106, 8.421], [0.029, 2.991, 9.187], [0.029, 9.715, 9.187], [2.622, 6.353, 9.187], [2.622, 13.078, 9.187], [5.274, 5.841, 9.546], [5.299, 12.518, 9.514], [2.653, 2.448, 9.524], [2.671, 9.182, 9.475], [1.018, 1.034, 10.358], [1.12, 7.771, 10.416], [1.588, 4.411, 10.331], [1.628, 11.116, 10.41], [4.286, 2.711, 11.318], [4.209, 9.447, 11.364], [3.655, 6.104, 11.365], [3.67, 12.824, 11.328], [-0.011, 4.655, 12.186], [0.038, 11.453, 12.186], [2.596, 1.373, 12.156], [2.721, 8.001, 12.498], [-0.116, 0.781, 12.444], [-0.019, 7.45, 12.404], [2.691, 4.077, 12.343], [2.77, 10.916, 12.559], [1.043, 2.746, 13.309], [1.006, 9.485, 13.073], [1.578, 5.949, 13.25], [1.627, 12.938, 13.172], [7.96, 22.981, 14.995], [7.977, 20.345, 15.125], [7.934, 17.614, 15.012], [7.934, 14.895, 14.96], [7.972, 25.619, 15.138], [10.537, 22.983, 15.176], [10.554, 20.306, 15.042], [10.529, 17.635, 15.006], [10.523, 14.893, 15.077], [10.546, 25.686, 14.977], [9.251, 24.323, 17.021], [9.247, 21.65, 17.028], [9.241, 18.958, 16.979], [9.239, 16.26, 16.949], [9.239, 13.555, 16.983], [6.597, 24.332, 16.97], [6.596, 21.639, 16.978], [6.592, 18.945, 16.95], [6.595, 16.262, 16.935], [6.592, 13.572, 16.942], [7.92, 22.985, 18.919], [7.92, 20.295, 18.919], [7.92, 17.605, 18.919], [7.92, 14.915, 18.919], [7.92, 25.674, 18.919], [10.57, 22.985, 18.919], [10.57, 20.295, 18.919], [10.57, 17.605, 18.919], [10.57, 14.915, 18.919], [10.57, 25.674, 18.919], [9.245, 24.33, 20.836], [9.245, 21.64, 20.836], [9.245, 18.95, 20.836], [9.245, 16.26, 20.836], [9.245, 13.57, 20.836], [6.595, 24.33, 20.836], [6.595, 21.64, 20.836], [6.595, 18.95, 20.836], [6.595, 16.26, 20.836], [6.595, 13.57, 20.836]]}, "structure_relaxed_by_DFT": {"cell_angstrom": [[5.301, 0.0, 0.0], [0.0, 13.449, 0.0], [0.0, 0.0, 26.336]], "elements": ["Ge", "Ge", "Ge", "Ge", "Ni", "Ni", "Ni", "Ni", "Ni", "Ni", "Ni", "Ni", "Ge", "Ge", "Ge", "Ge", "Ge", "Ge", "Ge", "Ge", "Ni", "Ni", "Ni", "Ni", "Ni", "Ni", "Ni", "Ni", "Ge", "Ge", "Ge", "Ge", "Ge", "Ge", "Ge", "Ge", "Ni", "Ni", "Ni", "Ni", "Ni", "Ni", "Ni", "Ni", "Ge", "Ge", "Ge", "Ge", "Ir", "Ir", "Ir", "Ir", "Ir", "Ir", "Ir", "Ir", "Ir", "Ir", "Ir", "Ir", "Ir", "Ir", "Ir", "Ir", "Ir", "Ir", "Ir", "Ir", "Ir", "Ir", "Ir", "Ir", "Ir", "Ir", "Ir", "Ir", "Ir", "Ir", "Ir", "Ir", "Ir", "Ir", "Ir", "Ir", "Ir", "Ir", "Ir", "Ir"], "positions_angstrom": [[4.358, 6.198, 5.501], [4.358, 12.922, 5.501], [3.594, 2.836, 5.5], [3.594, 9.56, 5.5], [5.272, 1.479, 6.398], [5.272, 8.204, 6.398], [2.68, 4.841, 6.398], [2.68, 11.566, 6.398], [5.226, 4.187, 6.594], [5.226, 10.911, 6.594], [2.724, 0.824, 6.593], [2.724, 7.549, 6.593], [1.0, 6.178, 7.316], [1.0, 12.902, 7.316], [1.65, 2.815, 7.316], [1.65, 9.54, 7.316], [4.265, 1.02, 8.42], [4.265, 7.744, 8.42], [3.685, 4.382, 8.421], [3.685, 11.106, 8.421], [0.029, 2.991, 9.187], [0.029, 9.715, 9.187], [2.622, 6.353, 9.187], [2.622, 13.078, 9.187], [5.272, 5.819, 9.528], [5.295, 12.502, 9.492], [2.65, 2.423, 9.501], [2.666, 9.172, 9.478], [0.998, 1.025, 10.343], [1.091, 7.756, 10.384], [1.611, 4.406, 10.296], [1.618, 11.112, 10.422], [4.302, 2.672, 11.297], [4.225, 9.428, 11.359], [3.63, 6.074, 11.349], [3.656, 12.787, 11.317], [-0.017, 4.619, 12.12], [0.014, 11.436, 12.225], [2.597, 1.353, 12.111], [2.729, 7.964, 12.463], [-0.154, 0.758, 12.428], [-0.026, 7.399, 12.374], [2.713, 4.054, 12.29], [2.768, 10.888, 12.558], [1.078, 2.741, 13.271], [1.009, 9.429, 13.008], [1.534, 5.874, 13.248], [1.61, 12.959, 13.139], [7.958, 22.982, 14.956], [7.982, 20.353, 15.05], [7.948, 17.62, 14.955], [7.942, 14.89, 14.924], [7.982, 25.62, 15.065], [10.549, 22.991, 15.098], [10.565, 20.324, 15.005], [10.548, 17.637, 14.944], [10.54, 14.891, 15.002], [10.565, 25.664, 14.954], [9.261, 24.329, 16.947], [9.257, 21.649, 16.946], [9.257, 18.953, 16.906], [9.254, 16.262, 16.879], [9.255, 13.566, 16.91], [6.608, 24.333, 16.897], [6.606, 21.643, 16.901], [6.609, 18.946, 16.876], [6.607, 16.264, 16.858], [6.606, 13.575, 16.87], [7.931, 22.987, 18.853], [7.931, 20.297, 18.853], [7.931, 17.607, 18.853], [7.931, 14.918, 18.853], [7.931, 25.677, 18.853], [10.582, 22.987, 18.853], [10.582, 20.297, 18.853], [10.582, 17.607, 18.853], [10.582, 14.918, 18.853], [10.582, 25.677, 18.853], [9.256, 24.332, 20.77], [9.256, 21.642, 20.77], [9.256, 18.952, 20.77], [9.256, 16.262, 20.77], [9.256, 13.573, 20.77], [6.606, 24.332, 20.77], [6.606, 21.642, 20.77], [6.606, 18.952, 20.77], [6.606, 16.262, 20.77], [6.606, 13.573, 20.77]]}, "notes_on_the_results": {"warnings": ["The ceramic itself would cleave for less than the work of adhesion, at 3.20 J/m².", "By PET-MAD's energies of known phases, these two would react, by 0.09 eV an atom. This is their contact before any new phase has grown."]}, "run_times": ["search of a film's placings with PET-MAD (88 atoms): 78 s on 16 vCPUs (AMD EPYC).", "r²SCAN+rVV10 relaxation of a slab, 5 runs (40 to 88 atoms): 52 to 254 s each on 16 vCPUs (Intel Xeon)."]}